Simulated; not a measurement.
{"material": "β-In₀.₅Ga₁.₅O₃/β-AlIn₀.₅Ga₀.₅O₃ on β-In₀.₅Ga₁.₅O₃(010)", "family": "junctions of β-Ga₂O₃'s alloys", "design": {"substrate": "beta-In0.5Ga1.5O3", "face": "010", "first": "beta-In0.5Ga1.5O3", "second": "beta-AlIn0.5Ga0.5O3"}, "junction": "β-In₀.₅Ga₁.₅O₃/β-AlIn₀.₅Ga₀.₅O₃ on β-In₀.₅Ga₁.₅O₃(010)", "structure": "β-gallia", "substrate": "β-In₀.₅Ga₁.₅O₃", "face": "(010)", "method": {"program": "dft", "version": "0.2.0 for most permittivities and relaxations of superlattices", "settings": "PAW at 520 eV. Each layer is relaxed in r²SCAN as a strained bulk crystal. Its band edges are those of a dielectric-dependent hybrid, which is PBE0 with its share of exact exchange set once to the inverse of the layer's electronic permittivity in r²SCAN. r²SCAN adds the shifts from a finer k-mesh and from spin–orbit coupling. The potentials at the atoms of an r²SCAN superlattice line up the two layers, whose middles are held while the interfaces relax, and the barriers are the mean of its two interfaces'."}, "check_against_measurements": {"summary": "The barrier for electrons was compared with 10 measured junctions of β-(Al,Ga)₂O₃ on β-Ga₂O₃ (Bhuiyan et al., 2020, 2021 and 2023; Wakabayashi et al., 2018), each a valence offset from photoemission plus measured gaps, with up to 52% Al, which was rounded to eighths. Its mean error was 0.07 eV in a value and 0.12 eV in a change between two junctions, but nine of the ten come from one laboratory and are uncertain by 0.15 to 0.2 eV, and four are on (100), which isn't offered here since its calculated value depends by up to 0.2 eV on where the alloy's cell is cut. The barrier for holes, on which the type of alignment rests, failed its check, and the face's effect, alloys with In or more Al, other substrates and the gaps are unchecked.", "properties": {"barrier for electrons": {"bar": "met", "least_change_taken_as_resolved": "0.2 eV"}}, "failed": {"barrier for holes": "an error in a change of 0.133 eV, against a bar of 0.06 and 0.125 for predicting no change"}}, "warnings": "An alloy is one small ordered cell, the interfaces are undoped, and the atoms don't vibrate. Whether a layer could be grown, or would relax its strain, separate or take another structure, is untested.", "definitions": "The barrier for electrons is the second layer's conduction edge less the first's, and that for holes is the first's valence edge less the second's. Of the four methods, the last is the result, and the only one that the check against measurements speaks of. The substrate only sets the lattice in the plane. Strain is positive under tension, against a lattice that in an alloy is interpolated linearly between calculated ones.", "barriers_from_the_first_layer_into_the_second_eV": {"r²SCAN": {"electrons": 0.512, "holes": -0.168}, "HSE06": {"electrons": 0.443, "holes": -0.143}, "dielectric-dependent hybrid": {"electrons": 0.543, "holes": 0.06}, "that hybrid with spin–orbit coupling": {"electrons": 0.544, "holes": 0.06}}, "calculated_alignment": "between straddling and staggered, as one barrier is under 0.1 eV", "layers": [{"material": "β-In₀.₅Ga₁.₅O₃", "is_an_ordered_model_of_an_alloy": true, "strains_along_the_cell_vectors_in_the_plane_percent": [0.0, 0.0], "principal_strains_in_the_plane_percent": [0.0, 0.0], "strain_along_the_growth_percent": 0.15, "mean_bonds_A": {"In–O": 2.15, "Ga–O": 2.029, "Ga–O in tetrahedra": 1.851}, "electronic_permittivity_r2scan": 3.85, "share_of_exact_exchange": 0.26, "orbitals_of_the_edges_r2scan": {"valence": {"O 2p": 0.986, "Ga 3d": 0.011}, "conduction": {"O 2s": 0.296, "O 2p": 0.023, "In 5s": 0.194, "Ga 4s": 0.474, "Ga 4p": 0.01}}, "gap_eV": {"r²SCAN": 2.48, "HSE06": 3.59, "dielectric-dependent hybrid": 4.399, "that hybrid with spin–orbit coupling": 4.401}, "structure_before_relaxing_A": {"symbols": ["O", "O", "O", "O", "O", "O", "O", "O", "O", "O", "O", "O", "In", "In", "Ga", "Ga", "Ga", "Ga", "Ga", "Ga"], "cell": [[5.914, 0.0, 0.0], [-2.803659, 12.302578, 0.0], [0.0, 0.0, 3.133]], "positions": [[0.187936, 2.029925, 0.0], [2.844549, 2.128346, 0.0], [0.129283, 6.102079, 0.0], [2.981058, 6.200499, 0.0], [0.265792, 10.174232, 0.0], [2.922405, 10.272652, 0.0], [4.382887, 0.04921, 1.5665], [1.667622, 4.022943, 1.5665], [4.324234, 4.121364, 1.5665], [-1.213893, 8.181214, 1.5665], [1.44272, 8.279635, 1.5665], [-1.272546, 12.253367, 1.5665], [3.10376, 4.182876, 0.0], [0.006581, 8.119701, 0.0], [1.408411, 1.968412, 1.5665], [1.70193, 10.334165, 1.5665], [4.449301, 1.107232, 0.0], [-1.33896, 11.195346, 0.0], [0.06287, 5.044057, 1.5665], [3.047471, 7.258521, 1.5665]]}, "structure_after_relaxing_A": {"symbols": ["O", "O", "O", "O", "O", "O", "O", "O", "O", "O", "O", "O", "In", "In", "Ga", "Ga", "Ga", "Ga", "Ga", "Ga"], "cell": [[5.914, 0.0, 0.0], [-2.803659, 12.302578, 0.0], [0.0, 0.0, 3.137597]], "positions": [[0.170061, 1.888547, -0.0], [2.790855, 1.981729, 0.0], [0.14617, 5.973282, 0.0], [2.964171, 6.329296, 0.0], [0.319486, 10.320848, 0.0], [2.94028, 10.414031, -0.0], [4.399977, 0.079452, 1.568798], [1.546366, 3.880806, 1.568798], [4.408834, 4.072004, 1.568798], [-1.298493, 8.230574, 1.568798], [1.563975, 8.421772, 1.568798], [-1.289636, 12.223125, 1.568798], [3.036907, 4.163199, -0.0], [0.073434, 8.139379, 0.0], [1.35342, 1.839714, 1.568798], [1.756921, 10.462864, 1.568798], [4.425716, 1.058387, 0.0], [-1.315375, 11.244191, -0.0], [0.053391, 4.984941, 1.568798], [3.05695, 7.317637, 1.568798]]}}, {"material": "β-AlIn₀.₅Ga₀.₅O₃", "is_an_ordered_model_of_an_alloy": true, "strains_along_the_cell_vectors_in_the_plane_percent": [1.63, 1.8], "principal_strains_in_the_plane_percent": [1.6, 1.88], "strain_along_the_growth_percent": -0.66, "mean_bonds_A": {"In–O": 2.153, "Al–O": 1.992, "Al–O in tetrahedra": 1.804, "Ga–O in tetrahedra": 1.844}, "electronic_permittivity_r2scan": 3.46, "share_of_exact_exchange": 0.289, "orbitals_of_the_edges_r2scan": {"valence": {"O 2p": 0.97, "Al 3p": 0.018}, "conduction": {"O 2s": 0.26, "O 2p": 0.126, "In 5s": 0.256, "In 5p": 0.019, "Al 3s": 0.107, "Al 3p": 0.01, "Ga 4s": 0.222}}, "gap_eV": {"r²SCAN": 2.825, "HSE06": 3.89, "dielectric-dependent hybrid": 5.003, "that hybrid with spin–orbit coupling": 5.004}, "structure_before_relaxing_A": {"symbols": ["O", "O", "O", "O", "O", "O", "O", "O", "O", "O", "O", "O", "In", "In", "Al", "Al", "Al", "Al", "Ga", "Ga"], "cell": [[5.914, 0.0, 0.0], [-2.803659, 12.302578, 0.0], [0.0, 0.0, 3.036409]], "positions": [[0.187936, 2.029925, 0.0], [2.844549, 2.128346, 0.0], [0.129283, 6.102079, 0.0], [2.981058, 6.200499, 0.0], [0.265792, 10.174232, 0.0], [2.922405, 10.272652, 0.0], [4.382887, 0.04921, 1.518205], [1.667622, 4.022943, 1.518205], [4.324234, 4.121364, 1.518205], [-1.213893, 8.181214, 1.518205], [1.44272, 8.279635, 1.518205], [-1.272546, 12.253367, 1.518205], [3.10376, 4.182876, 0.0], [0.006581, 8.119701, 0.0], [1.408411, 1.968412, 1.518205], [1.70193, 10.334165, 1.518205], [4.449301, 1.107232, 0.0], [-1.33896, 11.195346, 0.0], [0.06287, 5.044057, 1.518205], [3.047471, 7.258521, 1.518205]]}, "structure_after_relaxing_A": {"symbols": ["O", "O", "O", "O", "O", "O", "O", "O", "O", "O", "O", "O", "In", "In", "Al", "Al", "Al", "Al", "Ga", "Ga"], "cell": [[5.914, 0.0, 0.0], [-2.803659, 12.302578, 0.0], [0.0, 0.0, 3.04773]], "positions": [[0.178755, 1.75731, -0.0], [2.805911, 1.897316, -0.0], [0.164365, 5.997792, -0.0], [2.945976, 6.304786, 0.0], [0.30443, 10.405262, 0.0], [2.931586, 10.545267, 0.0], [4.393922, 0.110449, 1.523865], [1.492131, 3.761664, 1.523865], [4.414467, 4.031802, 1.523865], [-1.304126, 8.270776, 1.523865], [1.61821, 8.540914, 1.523865], [-1.283581, 12.192129, 1.523865], [3.004296, 4.101784, 0.0], [0.106045, 8.200793, -0.0], [1.348153, 1.749749, 1.523865], [1.762188, 10.552829, 1.523865], [4.434623, 1.030978, 0.0], [-1.324282, 11.2716, 0.0], [0.053464, 4.957273, 1.523865], [3.056877, 7.345305, 1.523865]]}}], "superlattice": {"thicknesses_A": {"β-AlIn₀.₅Ga₀.₅O₃": 10.7, "β-In₀.₅Ga₁.₅O₃": 11.0}, "atoms_held": [2, 5, 9, 12, 16, 19, 22, 25, 29, 32, 36, 39, 44, 47, 50, 53, 58, 61, 64, 67, 71, 74, 78, 81, 85, 88, 93, 96, 100, 103, 107, 110, 113, 116, 121, 124, 127, 130, 135, 138], "structure_before_relaxing_A": {"symbols": ["O", "O", "O", "O", "O", "O", "O", "O", "O", "O", "O", "O", "O", "O", "O", "O", "O", "O", "O", "O", "O", "O", "O", "O", "O", "O", "O", "O", "O", "O", "O", "O", "O", "O", "O", "O", "O", "O", "O", "O", "O", "O", "In", "In", "In", "In", "In", "In", "In", "Al", "Al", "Al", "Al", "Al", "Al", "Al", "Al", "Al", "Al", "Al", "Al", "Al", "Al", "Ga", "Ga", "Ga", "Ga", "Ga", "Ga", "Ga", "O", "O", "O", "O", "O", "O", "O", "O", "O", "O", "O", "O", "O", "O", "O", "O", "O", "O", "O", "O", "O", "O", "O", "O", "O", "O", "O", "O", "O", "O", "O", "O", "O", "O", "O", "O", "O", "O", "O", "O", "O", "O", "In", "In", "In", "In", "In", "In", "In", "Ga", "Ga", "Ga", "Ga", "Ga", "Ga", "Ga", "Ga", "Ga", "Ga", "Ga", "Ga", "Ga", "Ga", "Ga", "Ga", "Ga", "Ga", "Ga", "Ga", "Ga"], "cell": [[5.914, 0.0, 0.0], [-2.803659, 12.302578, 0.0], [0.0, 0.0, 21.648644]], "positions": [[0.178755, 1.75731, 0.0], [0.178755, 1.75731, 3.04773], [0.178755, 1.75731, 6.09546], [0.178755, 1.75731, 9.14319], [2.805911, 1.897316, 3.04773], [2.805911, 1.897316, 6.09546], [2.805911, 1.897316, 9.14319], [0.164365, 5.997792, 0.0], [0.164365, 5.997792, 3.04773], [0.164365, 5.997792, 6.09546], [0.164365, 5.997792, 9.14319], [2.945976, 6.304786, 3.04773], [2.945976, 6.304786, 6.09546], [2.945976, 6.304786, 9.14319], [0.30443, 10.405262, 0.0], [0.30443, 10.405262, 3.04773], [0.30443, 10.405262, 6.09546], [0.30443, 10.405262, 9.14319], [2.931586, 10.545267, 3.04773], [2.931586, 10.545267, 6.09546], [2.931586, 10.545267, 9.14319], [4.393922, 0.110449, 1.523865], [4.393922, 0.110449, 4.571595], [4.393922, 0.110449, 7.619325], [1.492131, 3.761664, 1.523865], [1.492131, 3.761664, 4.571595], [1.492131, 3.761664, 7.619325], [1.492131, 3.761664, 10.667055], [4.414467, 4.031802, 1.523865], [4.414467, 4.031802, 4.571595], [4.414467, 4.031802, 7.619325], [-1.304126, 8.270776, 1.523865], [-1.304126, 8.270776, 4.571595], [-1.304126, 8.270776, 7.619325], [-1.304126, 8.270776, 10.667055], [1.61821, 8.540914, 1.523865], [1.61821, 8.540914, 4.571595], [1.61821, 8.540914, 7.619325], [-1.283581, 12.192129, 1.523865], [-1.283581, 12.192129, 4.571595], [-1.283581, 12.192129, 7.619325], [-1.283581, 12.192129, 10.667055], [3.004296, 4.101784, 0.0], [3.004296, 4.101784, 3.04773], [3.004296, 4.101784, 6.09546], [3.004296, 4.101784, 9.14319], [0.106045, 8.200793, 3.04773], [0.106045, 8.200793, 6.09546], [0.106045, 8.200793, 9.14319], [1.348153, 1.749749, 1.523865], [1.348153, 1.749749, 4.571595], [1.348153, 1.749749, 7.619325], [1.762188, 10.552829, 1.523865], [1.762188, 10.552829, 4.571595], [1.762188, 10.552829, 7.619325], [1.762188, 10.552829, 10.667055], [4.434623, 1.030978, 0.0], [4.434623, 1.030978, 3.04773], [4.434623, 1.030978, 6.09546], [4.434623, 1.030978, 9.14319], [-1.324282, 11.2716, 3.04773], [-1.324282, 11.2716, 6.09546], [-1.324282, 11.2716, 9.14319], [0.053464, 4.957273, 1.523865], [0.053464, 4.957273, 4.571595], [0.053464, 4.957273, 7.619325], [3.056877, 7.345305, 1.523865], [3.056877, 7.345305, 4.571595], [3.056877, 7.345305, 7.619325], [3.056877, 7.345305, 10.667055], [0.170061, 1.888547, 12.235854], [0.170061, 1.888547, 15.373451], [0.170061, 1.888547, 18.511048], [2.790855, 1.981729, 12.235854], [2.790855, 1.981729, 15.373451], [2.790855, 1.981729, 18.511048], [2.790855, 1.981729, 0.0], [0.14617, 5.973282, 12.235854], [0.14617, 5.973282, 15.373451], [0.14617, 5.973282, 18.511048], [2.964171, 6.329296, 12.235854], [2.964171, 6.329296, 15.373451], [2.964171, 6.329296, 18.511048], [2.964171, 6.329296, 0.0], [0.319486, 10.320848, 12.235854], [0.319486, 10.320848, 15.373451], [0.319486, 10.320848, 18.511048], [2.94028, 10.414031, 12.235854], [2.94028, 10.414031, 15.373451], [2.94028, 10.414031, 18.511048], [2.94028, 10.414031, 0.0], [4.399977, 0.079452, 10.667055], [4.399977, 0.079452, 13.804652], [4.399977, 0.079452, 16.942249], [4.399977, 0.079452, 20.079846], [1.546366, 3.880806, 13.804652], [1.546366, 3.880806, 16.942249], [1.546366, 3.880806, 20.079846], [4.408834, 4.072004, 10.667055], [4.408834, 4.072004, 13.804652], [4.408834, 4.072004, 16.942249], [4.408834, 4.072004, 20.079846], [-1.298493, 8.230574, 13.804652], [-1.298493, 8.230574, 16.942249], [-1.298493, 8.230574, 20.079846], [1.563975, 8.421772, 10.667055], [1.563975, 8.421772, 13.804652], [1.563975, 8.421772, 16.942249], [1.563975, 8.421772, 20.079846], [-1.289636, 12.223125, 13.804652], [-1.289636, 12.223125, 16.942249], [-1.289636, 12.223125, 20.079846], [3.036907, 4.163199, 12.235854], [3.036907, 4.163199, 15.373451], [3.036907, 4.163199, 18.511048], [0.073434, 8.139379, 12.235854], [0.073434, 8.139379, 15.373451], [0.073434, 8.139379, 18.511048], [0.073434, 8.139379, 0.0], [1.35342, 1.839714, 10.667055], [1.35342, 1.839714, 13.804652], [1.35342, 1.839714, 16.942249], [1.35342, 1.839714, 20.079846], [1.756921, 10.462864, 13.804652], [1.756921, 10.462864, 16.942249], [1.756921, 10.462864, 20.079846], [4.425716, 1.058387, 12.235854], [4.425716, 1.058387, 15.373451], [4.425716, 1.058387, 18.511048], [-1.315375, 11.244191, 12.235854], [-1.315375, 11.244191, 15.373451], [-1.315375, 11.244191, 18.511048], [-1.315375, 11.244191, 0.0], [0.053391, 4.984941, 10.667055], [0.053391, 4.984941, 13.804652], [0.053391, 4.984941, 16.942249], [0.053391, 4.984941, 20.079846], [3.05695, 7.317637, 13.804652], [3.05695, 7.317637, 16.942249], [3.05695, 7.317637, 20.079846]]}, "structure_after_relaxing_A": {"symbols": ["O", "O", "O", "O", "O", "O", "O", "O", "O", "O", "O", "O", "O", "O", "O", "O", "O", "O", "O", "O", "O", "O", "O", "O", "O", "O", "O", "O", "O", "O", "O", "O", "O", "O", "O", "O", "O", "O", "O", "O", "O", "O", "In", "In", "In", "In", "In", "In", "In", "Al", "Al", "Al", "Al", "Al", "Al", "Al", "Al", "Al", "Al", "Al", "Al", "Al", "Al", "Ga", "Ga", "Ga", "Ga", "Ga", "Ga", "Ga", "O", "O", "O", "O", "O", "O", "O", "O", "O", "O", "O", "O", "O", "O", "O", "O", "O", "O", "O", "O", "O", "O", "O", "O", "O", "O", "O", "O", "O", "O", "O", "O", "O", "O", "O", "O", "O", "O", "O", "O", "O", "O", "In", "In", "In", "In", "In", "In", "In", "Ga", "Ga", "Ga", "Ga", "Ga", "Ga", "Ga", "Ga", "Ga", "Ga", "Ga", "Ga", "Ga", "Ga", "Ga", "Ga", "Ga", "Ga", "Ga", "Ga", "Ga"], "cell": [[5.914, 0.0, 0.0], [-2.803659, 12.302578, 0.0], [0.0, 0.0, 21.648644]], "positions": [[0.155577, 1.792131, 0.051557], [0.172518, 1.776834, 3.059583], [0.178755, 1.75731, 6.09546], [0.142477, 1.794483, 9.080887], [2.808432, 1.909923, 3.055186], [2.805911, 1.897316, 6.09546], [2.822586, 1.925129, 9.093567], [0.158706, 5.979124, -0.037863], [0.167829, 5.985703, 3.037568], [0.164365, 5.997792, 6.09546], [0.155329, 5.997994, 9.16151], [2.952248, 6.311085, 3.039744], [2.945976, 6.304786, 6.09546], [2.948392, 6.323527, 9.167279], [0.340068, 10.3496, 0.036345], [0.302991, 10.39427, 3.043411], [0.30443, 10.405262, 6.09546], [0.295802, 10.384025, 9.147081], [2.93072, 10.531226, 3.05599], [2.931586, 10.545267, 6.09546], [2.925758, 10.513623, 9.133078], [4.39479, 0.096922, 1.531592], [4.393922, 0.110449, 4.571595], [4.387226, 0.09393, 7.609059], [1.506805, 3.776147, 1.512366], [1.492131, 3.761664, 4.571595], [1.501579, 3.776866, 7.623153], [1.523504, 3.853283, 10.690817], [4.412125, 4.049932, 1.510017], [4.414467, 4.031802, 4.571595], [4.412082, 4.056173, 7.622446], [-1.297387, 8.249544, 1.504284], [-1.304126, 8.270776, 4.571595], [-1.304367, 8.268167, 7.624274], [-1.298668, 8.252557, 10.706565], [1.603848, 8.507494, 1.523354], [1.61821, 8.540914, 4.571595], [1.610048, 8.533415, 7.62248], [-1.278907, 12.234411, 1.582051], [-1.283581, 12.192129, 4.571595], [-1.286302, 12.19101, 7.61912], [-1.288704, 12.189586, 10.626386], [3.026379, 4.118913, -0.033503], [3.009317, 4.116709, 3.042526], [3.004296, 4.101784, 6.09546], [3.021125, 4.129878, 9.159243], [0.101719, 8.178824, 3.041566], [0.106045, 8.200793, 6.09546], [0.093775, 8.182426, 9.160511], [1.359448, 1.782693, 1.549398], [1.348153, 1.749749, 4.571595], [1.359663, 1.760715, 7.601421], [1.736952, 10.52769, 1.553799], [1.762188, 10.552829, 4.571595], [1.759233, 10.537025, 7.610008], [1.737301, 10.513396, 10.646999], [4.429506, 1.039198, 0.021151], [4.434724, 1.036384, 3.049644], [4.434623, 1.030978, 6.09546], [4.422392, 1.029599, 9.118196], [-1.327358, 11.259791, 3.062269], [-1.324282, 11.2716, 6.09546], [-1.334105, 11.244703, 9.124483], [0.059897, 4.955363, 1.502152], [0.053464, 4.957273, 4.571595], [0.060087, 4.96309, 7.628135], [3.05566, 7.338203, 1.500459], [3.056877, 7.345305, 4.571595], [3.054471, 7.343648, 7.627148], [3.051356, 7.348107, 10.708358], [0.162396, 1.853699, 12.227939], [0.170061, 1.888547, 15.373451], [0.167999, 1.871384, 18.518895], [2.780856, 1.961446, 12.237056], [2.790855, 1.981729, 15.373451], [2.786376, 1.969867, 18.507397], [2.827082, 1.923598, 0.038623], [0.148651, 5.994327, 12.260034], [0.14617, 5.973282, 15.373451], [0.152289, 5.98011, 18.503221], [2.9537, 6.329246, 12.253986], [2.964171, 6.329296, 15.373451], [2.966918, 6.317335, 18.501755], [2.957389, 6.308454, -0.037493], [0.335176, 10.351855, 12.183157], [0.319486, 10.320848, 15.373451], [0.323709, 10.333407, 18.519464], [2.900127, 10.466846, 12.172274], [2.94028, 10.414031, 15.373451], [2.932291, 10.435755, 18.523052], [2.914272, 10.462849, 0.050023], [4.392157, 0.077213, 10.624194], [4.393179, 0.079937, 13.804327], [4.399977, 0.079452, 16.942249], [4.403117, 0.125217, 20.138405], [1.538299, 3.872332, 13.809067], [1.546366, 3.880806, 16.942249], [1.52968, 3.846103, 20.077342], [4.414202, 4.054202, 10.706782], [4.408964, 4.069742, 13.809418], [4.408834, 4.072004, 16.942249], [4.414577, 4.050696, 20.061477], [-1.299882, 8.254048, 13.806476], [-1.298493, 8.230574, 16.942249], [-1.29958, 8.246939, 20.067258], [1.596875, 8.514002, 10.685925], [1.57475, 8.439366, 13.807231], [1.563975, 8.421772, 16.942249], [1.580871, 8.43907, 20.067529], [-1.296903, 12.205158, 13.793969], [-1.289636, 12.223125, 16.942249], [-1.2846, 12.208154, 20.085787], [3.024341, 4.147136, 12.253857], [3.036907, 4.163199, 15.373451], [3.031871, 4.143225, 18.505108], [0.091863, 8.169619, 12.250614], [0.073434, 8.139379, 15.373451], [0.079512, 8.15319, 18.506626], [0.098413, 8.15907, -0.033262], [1.328558, 1.798261, 10.652301], [1.348895, 1.822106, 13.797259], [1.35342, 1.839714, 16.942249], [1.322881, 1.811705, 20.108711], [1.770807, 10.475688, 13.786923], [1.756921, 10.462864, 16.942249], [1.767225, 10.500296, 20.104297], [4.412504, 1.029834, 12.214778], [4.425716, 1.058387, 15.373451], [4.419205, 1.046223, 18.526555], [-1.325701, 11.239448, 12.211295], [-1.315375, 11.244191, 15.373451], [-1.314564, 11.24735, 18.510608], [-1.31835, 11.250249, 0.019072], [0.047586, 4.988368, 10.709288], [0.051679, 4.98344, 13.811932], [0.053391, 4.984941, 16.942249], [0.050801, 4.978818, 20.056756], [3.064019, 7.323578, 13.813239], [3.05695, 7.317637, 16.942249], [3.063557, 7.315789, 20.05937]]}}, "run_times": ["r²SCAN relaxation of a strained layer in the DFT code, 2 runs (20 atoms): 26 to 42 s each on 16 vCPUs (AMD EPYC, Intel Xeon).", "r²SCAN bands and permittivity of a strained layer in the DFT code, 2 runs (20 atoms): 62 to 91 s each on 16 vCPUs (AMD EPYC).", "r²SCAN, HSE06, dielectric-dependent hybrid and spin–orbit levels of a strained layer in the DFT code, 2 runs (20 atoms): 65 to 97 s each on 16 vCPUs (AMD EPYC).", "r²SCAN relaxation of the superlattice (140 atoms): 146 s on 16 vCPUs (AMD EPYC)."]}